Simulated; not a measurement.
{"formula": "Yb2Cu2O5", "space_group": "Pna2_1", "property": "band gap", "method": {"name": "HSE06, without phonons or spin–orbit coupling", "program": "dft", "known_error": "In our tests on 44 magnetic insulators of 3d metals, HSE06 missed the measured gap, mostly an edge of absorption, by 0.7 eV on average, and was usually too wide."}, "notes": ["The least direct gap is taken within one spin.", "HSE06's band edges were sought on its k-mesh, at points where the ground state's bands lie at or near their edges, and where its own levels pointed to a narrower gap. So a place that symmetry doesn't fix is usually taken from those bands, and is only rough.", "HSE06 can hold up moments and open a false gap in a compound of more than divalent copper that is really a metal.", "Excitations within a partly filled d shell can absorb light far below this gap.", "Spin–orbit coupling, which is left out, splits a partly filled f shell, and may change this gap markedly.", "Coordinates of k are in the reciprocal axes of the conventional cell.", "The remaining notes are on the crystal's structure and ground state.", "r²SCAN binds trivalent Yb too weakly, by about 0.6 eV for each Yb atom beyond its usual error, and divalent YbCl₂ by 0.4, in our tests against measurement. It also puts Yb's filled 4f levels too high, which narrows the gap of a compound of divalent Yb or closes it. r²SCAN binds monovalent Cu in oxides too weakly against divalent Cu and the metal, by about 0.1 eV for each Cu atom in our test against measurement. So it makes Cu₂O unstable against CuO and Cu, though the real one is stable.", "r²SCAN can choose the wrong magnetic order, or give one to a crystal that really has none."], "caution": "The crystal's structure or ground state is in some doubt; see the notes after the results.", "structure": {"cell": {"a": 10.724, "b": 3.441, "c": 12.279}, "sites": [["Yb", "4a", 0.0424, 0.2187, 0], ["Yb", "4a", 0.2078, 0.219, 0.3304], ["Cu", "4a", 0.011, 0.3429, 0.717], ["Cu", "4a", 0.2385, 0.1521, 0.6139], ["O", "4a", 0.073, 0.28, 0.5662], ["O", "4a", 0.0768, 0.726, 0.3558], ["O", "4a", 0.1247, 0.3326, 0.1653], ["O", "4a", 0.1734, 0.7203, 0.9751], ["O", "4a", 0.1764, 0.2148, 0.7651]], "relaxed_in": "r²SCAN", "starting_structure": "a measured one from the Crystallography Open Database"}, "values": {"band_gap_eV": 3.46, "gap_type": "between opposite spins", "valence_top_at": "zone-boundary point k = (0.5, 0, 0)", "conduction_bottom_at": "zone-boundary point k = (0.5, 0, 0)", "least_direct_gap_eV": 4.0, "least_direct_gap_at": "near k = (0, 0.3, 0)", "band_gap_with_spin_orbit_eV": null}, "ground_state": {"method": "r²SCAN", "program": "dft", "energy_above_hull_meV_per_atom": 29, "band_gap_eV": 0.36, "band_gap_with_spin_orbit_eV": 0.37, "magnetic_order": "ferrimagnetic"}, "notes_on_the_results": {"notes": ["The valence top is in the spin of the negative moments, and the conduction bottom in the other.", "HSE06 with spin–orbit coupling isn't set up here for magnets. The change that the coupling makes in r²SCAN would leave a gap of 3.47 eV, but what it does to this partly filled shell there needn't hold in HSE06.", "The remaining notes are on the crystal's structure and ground state.", "The ground state's band edges weren't searched for again with spin–orbit coupling, so its gap with that may be too wide."]}, "run_times": {"this_property": ["HSE06 single point with band energies (36 atoms, 24 k-points, bands at 6 k-points, spin-polarised): 54 min on 32 vCPUs (Intel Xeon)."]}}